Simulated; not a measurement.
{"formula": "Sn4O(PO4)2", "space_group": "P2_1/c", "property": "effective masses", "method": {"name": "r²SCAN without spin–orbit coupling or phonons, as the bare bands' conductivity masses, averaged over each edge's carriers at 300 K", "program": "The DFT code and BoltzTraP2 26.3.1", "known_error": "We have no test on bands as narrow as its holes', whose masses depend strongly on the functional, and whose real carriers often hop as small polarons, while in our tests the electrons' masses of 12 semiconductors were 8% off HSE06's."}, "notes": ["A carrier's mass is the harmonic mean over directions.", "The distance to the next band is the least at one k-point, among the states within 0.1 eV of the edge.", "Coordinates of k are in the reciprocal axes of the conventional cell.", "The remaining notes are on the crystal's structure and ground state.", "The gap in r²SCAN is typically 20 to 30% too narrow, by our tests."], "values": {"electron_mass_mₑ": 1.7, "electron_masses_by_direction_mₑ": {"at 5° from c": 1.0, "along b": 2.1, "at 5° from the normal to the bc plane": 3.2}, "electron_density_of_states_mass_mₑ": 3.1, "effective_density_of_conduction_states_at_300_K_per_cm3": 1.4e+20, "conduction_bottom_at": "near k = (0, 0.4, 0)", "distance_to_the_next_conduction_band_eV": 0.0, "hole_mass_mₑ": 3.1, "hole_masses_by_direction_mₑ": {"at 14° from the normal to the ab plane": 2.4, "along b": 2.8, "at 14° from a": 5.3}, "hole_density_of_states_mass_mₑ": 4.8, "effective_density_of_valence_states_at_300_K_per_cm3": 2.6e+20, "valence_top_at": "near k = (0.26, 0, 0.04)", "distance_to_the_next_valence_band_eV": 0.0}, "structure": {"cell": {"a": 7.432, "b": 9.544, "c": 14.729, "beta": 110.93}, "sites": [["Sn", "4e", 0.1021, 0.178, 0.3992], ["Sn", "4e", 0.166, 0.1228, 0.6712], ["Sn", "4e", 0.3455, 0.0222, 0.1187], ["Sn", "4e", 0.3566, 0.6647, 0.9048], ["P", "4e", 0.0718, 0.5735, 0.3375], ["P", "4e", 0.4044, 0.6611, 0.146], ["O", "4e", 0.02, 0.188, 0.2429], ["O", "4e", 0.0832, 0.5159, 0.6447], ["O", "4e", 0.1151, 0.5402, 0.8846], ["O", "4e", 0.1876, 0.6578, 0.4289], ["O", "4e", 0.1934, 0.6101, 0.1239], ["O", "4e", 0.206, 0.0225, 0.8063], ["O", "4e", 0.4214, 0.6831, 0.6697], ["O", "4e", 0.4639, 0.0749, 0.269], ["O", "4e", 0.4638, 0.6265, 0.0582]], "relaxed_in": "r²SCAN", "starting_structure": "a calculated one from the Materials Project"}, "ground_state": {"method": "r²SCAN", "program": "dft", "energy_above_hull_meV_per_atom": 2, "magnetic_order": "none"}, "run_times": {"this_property": ["r²SCAN single point with band energies, 7 runs (60 atoms, 12 k-points): from 12 s (bands at 2 k-points) to 4.7 min (bands at 320 k-points) on 16 vCPUs (AMD EPYC), summing to 17 min.", "BoltzTraP2, band interpolation and Boltzmann transport (60 atoms, 14 bands, 525 irreducible k-points): 22 s on 4 vCPUs (Intel Xeon).", "Together these used 4.6 vCPU-hours."]}}